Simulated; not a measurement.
{"formula": "Tb3WO6(BO3)", "space_group": "P6_3", "property": "point defect", "of": {"defect": "Nb on W's site"}, "method": {"name": "HSE06 supercell at one k-point, with the atoms held where r²SCAN left them after a search in PBEsol, and corrected for its size", "program": "VASP 6.6.1, with our DFT code for the band gap and the permittivities, and pydefect 0.10.1 for the correction"}, "notes": ["Charges from +3 to −1 were calculated, in a supercell of 84 atoms whose images lie 10.0 Å apart. There, at one mean-value k-point, away from Γ, VASP relaxed 16 defect structures with PBEsol, and then, with r²SCAN, the best at each charge that the defect held. A relaxation stops, often at its first step in the second functional, once it is predicted to gain under 4 meV more in the first or 8 meV in the second, and that gain is counted. One that runs out of steps may have up to 50 meV left. The size correction (after Kumagai and Oba) uses a static permittivity of 14.2 to 15.8 by axis.", "This Nb has no valence electron left to give once the defect's charge is −1, so at +1 the further holes are on the host's atoms. Only the nearest neighbours are listed, so longer bonds may be left out.", "In such a compound of W, HSE06's gap may be too wide as well as too narrow, and the levels' depths err with it.", "The remaining notes are on the crystal's structure and ground state.", "Tb is calculated as trivalent, with its 4f electrons held in the core, so their moment and levels are left out. Its PAW file is pslibrary's, regenerated with an added f projector that was set by agreement with VASP.", "Tb's filled 4f level can really lie above the anions' bands, and narrow the gap greatly.", "The gap in r²SCAN is usually too narrow, unless a real 4f level lies inside it.", "The ground state's values with spin–orbit coupling are our DFT code's without it, plus the changes that VASP finds in r²SCAN, since our DFT code can't add it with our PAW files that hold 4f electrons in the core."], "caution": "Some of these results are doubtful; see the notes after them.", "values": {"host_band_gap_eV": 4.86, "stable_charges": [1, -1], "further_charges_may_be_stable": true, "transition_levels": [{"charges": "+1/-1", "above_valence_band_eV": 1.36, "below_conduction_band_eV": 3.5}]}, "structure": {"cell": {"a": 8.478, "c": 5.363}, "sites": [["Tb", "6c", 0.0833, 0.358, 0], ["W", "2b", "1/3", "2/3", 0.458], ["B", "2a", 0, 0, 0.3368], ["O", "6c", 0.0523, 0.181, 0.3462], ["O", "6c", 0.1337, 0.619, 0.2245], ["O", "6c", 0.1977, 0.7315, 0.6653]], "relaxed_in": "r²SCAN", "starting_structure": "a calculated one from the Materials Project"}, "ground_state": {"method": "r²SCAN", "program": "our DFT code", "energy_above_hull_meV_per_atom": 3, "magnetic_order_without_4f_moments": "none"}, "notes_on_the_results": {"notes": ["VASP then ran HSE06 on four of the defect's structures and on the perfect cell, with the atoms held. Those are the states that were stable in r²SCAN or might become so, with any other spin that lay lowest in PBEsol but that neither of the two could hold, and the hybrid hasn't tested any other charge. The valence-band top is the perfect cell's highest level, moved by r²SCAN's step from its k-point to the true top, and the gap of 4.9 eV is HSE06's by our DFT code. These values leave out spin–orbit coupling, which narrows the ground state's gap by 0.06 eV. The 4f electrons of Tb are held in the core, so any band edge, level or trapping that they would bring is left out.", "A charge of +2 isn't counted, since in r²SCAN the last carrier at +2 lies on the host, and is repelled by the defect.", "As the Fermi level rises through the gap, the defect's charge seems to go from +2 to +1, then −1. (+2/+1) isn't settled, and came out 0.41 eV above the valence-band top and 4.45 eV below the conduction-band bottom. (+1/−1) lies 1.36 eV above the valence-band top and 3.50 eV below the conduction-band bottom. It takes more than one electron at once (negative U), and there the charge 0 lies 0.44 eV higher.", "Counting from the valence-band top, the study from r²SCAN's energies, in the same gap, has (+2/+1) at 0.57 eV; (+1/−1) at 1.25 eV. Not all of that study's levels are settled.", "At a charge of −1, it has 6 O at 1.95 to 2.07 Å, where W had 6 O at 1.87 to 1.98 Å. At a charge of +1, it has 6 O at 1.91 to 2.14 Å, where W had 6 O at 1.87 to 1.98 Å, and lies 0.4 Å off the site, and one O atom has moved 0.7 Å off its site, and two O have formed a bond of 1.48 Å. At a charge of +2, with one unpaired electron and 79% of the atoms' spin on two O, it has 6 O at 1.87 to 2.21 Å, where W had 6 O at 1.87 to 1.98 Å, and lies 0.5 Å off the site, and 2 O atoms have moved 0.6 to 0.7 Å off their sites, and two O have formed a bond of 1.37 Å.", "At a charge of +2, HSE06 leaves a force of 1.7 eV/Å, net of any in the perfect cell, on an atom, so that state might gain up to some tenths of an eV by relaxing.", "Where Nb has a partly filled d or f shell, its levels are less sure, since its structures and spins come from semilocal functionals, and a hybrid too can misplace such a shell. A real Tb ion may take a hole itself, and turn tetravalent, so a state or level that has holes on other atoms may not be real."], "on_the_method": {"known_error": "Only two deep acceptors' levels were checked, which were 0.06 and 0.13 eV deeper than measured."}}, "run_times": {"this_property": ["Our DFT code, r²SCAN single point (28 atoms, 45 k-points): 21 s on 4 vCPUs (AMD EPYC).", "Our DFT code, HSE06 single point with band energies (28 atoms, 36 k-points, bands at 2 k-points): 3.3 min on 16 vCPUs (Intel Xeon).", "Our DFT code, r²SCAN single point with band energies (28 atoms, 96 k-points, bands at 4 k-points): 22 s on 4 vCPUs (Intel Xeon).", "Our DFT code, r²SCAN DFPT Γ-point phonons, permittivity and Born charges with their ground state (28 atoms, 45 k-points): 39 min on 4 vCPUs (AMD EPYC 9R45).", "pydefect, finite-size charge corrections, 20 runs: 2 to 4 s each on 4 vCPUs, summing to 54 s.", "Its runs, timed or not, include those on the perfect crystal, and the semilocal search for the defect's structures."]}}